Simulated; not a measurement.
{"material": "amorphous As₁₆Se₈₄", "family": "infrared chalcogenide glasses", "design": {"base": "Se", "second": "As", "second_percent": 16, "third": null, "third_percent": 0, "fourth": null, "fourth_percent": 0}, "nominal_atomic_percent": {"As": 16.0, "Se": 84.0}, "method": "One cell of this glass, which learned potentials quenched from the melt and DFT then relaxed. One cell's values scatter about the glass's. The melts were cooled under a load, which was chosen to bring six trial glasses near their measured densities. So fast a quench leaves more disorder than a real glass has, and the composition may really crystallise or unmix. VASP then calculated the cells in r²SCAN+rVV10 at one k-point, without spin. A cell counts as relaxed if no force is over 0.15 eV/Å. A learned potential proposes how the ions follow a strain or a field, and directions in which it slides are pinned. That can leave one cell's modulus a fifth too high. The moduli are Voigt's averages, an upper bound. Neighbours are counted within 0.4 Å of the sum of their covalent radii but not across four-membered rings, and their means are over the atoms. The mean bond length averages each kind of bond's median. The formation energy is from the elements' crystals and molecules, whose runs had their own cutoff and k-meshes, with no correction. The electrons' responses are plain r²SCAN's. The spectrum is of independent electrons on a finer mesh, with the empty bands raised by HSE06's shift. Tauc's line is fitted where α is 100,000 to 400,000 per cm. The index is at 1550 nm, from that spectrum alone. The index leaves out the defects' absorption, below the Tauc gap or under 0.25 eV in r²SCAN. A nearly gapless cell's index can be a fifth from the others'.", "check_against_measurements": {"summary": "Against measurements on chalcogenide films and glasses, this method's mean error, and its root-mean-square error in a change, were: density 3% low and 4% (32 cases, and 1 with no value); Young's modulus 14% low and 20% (32 cases); index 7% high and 11% (18 cases); dielectric constant κ 4% high and 24% (8 cases, and 2 with no value); Tauc gap 22% low and 29% (27 cases). Over amorphous materials of all sorts, they were 1% high and 2% for 50 bond lengths, and 1% high and 13% for 53 coordination numbers. Between like materials the Tauc gap did no better than predicting no change. There were too few cases to judge dielectric constant κ. No formation energy or thermal conductivity was compared.", "properties": {"density": {"bar": "met", "least_change_taken_as_resolved": "10%"}, "Young's modulus": {"bar": "missed, with an error in a change of 20%, against a bar of 13% and 44% for predicting no change", "least_change_taken_as_resolved": "22%"}, "refractive index": {"bar": "missed, with an error in a change of 11%, against a bar of 3.5% and 22% for predicting no change", "least_change_taken_as_resolved": "13%"}, "mean bond length": {"bar": "missed, with an error in a change of 2.7% among films, against a bar of 2% and 22% for predicting no change", "least_change_taken_as_resolved": "4%"}, "mean coordination number": {"bar": "missed, with an error in a change of 13% (15% among films), against a bar of 10% and 69% for predicting no change", "least_change_taken_as_resolved": "17%"}}, "failed": {"Tauc gap, between like materials": "an error in a change of 29%, against a bar of 9% and 24% for predicting no change"}}, "atoms_in_the_cell": {"As": 16, "Se": 84}, "density_g_per_cm3": 4.271, "youngs_modulus_gpa": 13.628, "mean_coordination": 2.16, "mean_bond_length_angstrom": 2.385, "formation_energy_ev_per_atom": 0.042, "bulk_modulus_gpa": 11.008, "shear_modulus_gpa": 5.267, "failures": [], "structure_from_the_learned_potential": {"cubic_cell_side_angstrom": 14.57, "positions_angstrom": {"As": [[1.08, 3.544, 14.363], [8.851, 4.516, 0.52], [4.66, 9.838, 14.073], [12.589, 10.903, 5.843], [5.897, 5.943, 7.239], [10.153, 7.916, 11.12], [11.997, 7.559, 13.902], [13.389, 11.887, 10.662], [6.136, 14.07, 10.863], [7.028, 13.303, 5.957], [11.973, 3.504, 8.135], [3.47, 1.844, 8.921], [4.812, 3.986, 13.021], [1.314, 2.161, 3.33], [2.199, 10.869, 11.723], [3.548, 4.437, 4.745]], "Se": [[6.341, 12.144, 1.326], [4.824, 4.781, 10.738], [4.349, 7.186, 3.154], [14.115, 0.127, 12.803], [14.412, 5.391, 5.588], [6.959, 12.513, 12.562], [2.698, 3.899, 7.867], [3.421, 2.057, 4.524], [6.112, 10.372, 12.138], [13.016, 12.792, 7.276], [10.911, 11.987, 4.476], [2.308, 1.918, 1.125], [12.067, 7.926, 4.356], [6.474, 3.451, 9.699], [11.541, 0.216, 9.866], [6.622, 6.718, 3.018], [3.489, 11.888, 3.514], [11.136, 9.525, 7.166], [0.135, 1.59, 7.02], [12.146, 2.765, 2.329], [7.884, 0.243, 7.634], [2.643, 7.064, 9.596], [1.041, 14.4, 3.983], [9.625, 2.33, 14.493], [11.716, 0.633, 12.241], [5.905, 4.472, 5.297], [12.64, 4.764, 1.227], [7.683, 1.641, 13.341], [5.58, 10.904, 3.236], [12.75, 6.733, 6.353], [8.218, 7.403, 12.473], [4.124, 12.955, 10.106], [8.963, 1.036, 3.797], [5.459, 7.548, 14.248], [6.78, 0.467, 4.27], [12.597, 9.946, 2.062], [2.087, 10.595, 2.099], [8.333, 5.063, 12.748], [3.549, 5.105, 2.405], [7.937, 13.347, 9.474], [10.478, 10.909, 8.999], [11.849, 5.548, 9.362], [2.321, 1.869, 11.027], [2.733, 5.126, 13.491], [4.664, 13.595, 6.325], [14.011, 2.676, 9.045], [6.676, 3.893, 1.446], [9.296, 3.228, 4.795], [14.555, 11.53, 8.545], [10.529, 13.47, 13.119], [8.279, 5.775, 7.336], [9.824, 7.429, 3.849], [1.117, 8.891, 6.641], [4.837, 11.026, 8.979], [11.921, 14.073, 4.06], [8.489, 12.782, 1.838], [1.856, 0.306, 7.871], [1.269, 12.177, 0.601], [13.79, 13.748, 2.658], [1.855, 6.911, 5.851], [9.571, 11.121, 0.431], [12.259, 4.778, 11.594], [11.61, 3.16, 4.618], [0.384, 5.083, 1.532], [4.011, 1.719, 12.653], [0.275, 13.807, 10.797], [7.309, 7.917, 1.056], [8.404, 4.77, 9.515], [10.345, 2.166, 9.429], [1.004, 8.584, 9.082], [13.786, 8.558, 0.599], [11.25, 9.471, 12.596], [6.322, 1.655, 0.659], [2.784, 8.873, 12.943], [8.827, 9.546, 9.902], [5.658, 8.269, 6.466], [1.335, 5.054, 9.349], [8.63, 9.413, 4.31], [2.805, 12.524, 13.44], [13.62, 6.49, 12.419], [7.787, 9.267, 6.475], [3.917, 11.444, 6.839], [11.809, 11.717, 0.625], [14.464, 10.359, 12.139]]}}, "structure_relaxed_by_dft": {"cubic_cell_side_angstrom": 14.495, "positions_angstrom": {"As": [[1.433, 3.289, 14.326], [8.629, 4.875, 0.32], [4.652, 9.831, 13.988], [12.494, 10.731, 5.679], [5.776, 6.171, 7.24], [9.973, 7.971, 10.79], [11.829, 7.355, 13.66], [13.405, 11.835, 10.572], [6.291, 14.162, 10.788], [7.149, 13.427, 5.871], [11.316, 2.915, 8.384], [2.994, 2.018, 8.884], [4.851, 3.671, 12.653], [1.45, 2.123, 3.463], [2.213, 10.825, 11.662], [3.642, 4.52, 4.904]], "Se": [[6.319, 12.119, 1.362], [4.547, 4.696, 10.488], [4.394, 7.16, 3.135], [14.458, 14.125, 13.066], [0.318, 5.506, 5.249], [6.989, 12.573, 12.51], [2.018, 3.861, 7.661], [3.44, 2.125, 4.858], [6.027, 10.49, 12.014], [12.919, 12.655, 7.083], [10.81, 11.896, 4.344], [2.602, 1.758, 1.366], [12.173, 7.647, 4.34], [5.962, 3.322, 9.177], [11.015, 14.461, 10.923], [6.682, 6.662, 2.922], [3.555, 11.517, 3.563], [11.206, 9.34, 7.157], [14.257, 1.331, 6.985], [12.328, 2.556, 2.481], [8.019, 0.395, 7.591], [2.202, 6.988, 9.478], [1.094, 14.318, 4.252], [9.741, 2.756, 14.491], [12.359, 0.912, 12.849], [5.988, 4.58, 5.383], [12.749, 4.262, 0.916], [8.043, 1.789, 13.15], [5.681, 10.676, 3.212], [13.044, 6.449, 6.289], [7.983, 7.49, 12.072], [4.153, 13.192, 10.162], [8.754, 1.321, 3.189], [5.539, 7.583, 14.15], [6.76, 0.634, 4.174], [12.446, 9.669, 1.929], [2.258, 10.145, 2.116], [8.066, 5.159, 12.452], [3.567, 5.061, 2.53], [7.925, 13.245, 9.273], [10.572, 10.952, 8.803], [11.285, 5.12, 9.358], [1.83, 2.232, 10.98], [3.04, 4.972, 13.605], [4.784, 13.726, 6.335], [13.469, 2.224, 9.09], [6.56, 3.969, 1.206], [9.191, 3.516, 3.96], [0.051, 11.591, 8.412], [11.434, 0.151, 0.253], [8.103, 6.229, 7.749], [9.931, 7.115, 3.913], [0.965, 9.037, 6.497], [4.791, 11.218, 9.074], [11.852, 14.0, 4.04], [8.513, 12.671, 1.705], [1.624, 0.253, 7.84], [1.212, 11.703, 0.739], [13.868, 13.582, 2.842], [2.103, 7.276, 5.71], [9.564, 11.128, 0.107], [11.978, 4.509, 11.575], [11.485, 3.416, 4.503], [0.482, 4.899, 1.357], [3.609, 1.555, 12.341], [0.434, 13.691, 10.841], [7.315, 8.074, 1.097], [8.078, 4.304, 9.237], [10.002, 1.908, 10.275], [0.759, 8.683, 8.979], [13.633, 8.28, 0.465], [11.204, 9.335, 12.378], [6.419, 1.686, 0.317], [2.873, 8.775, 12.761], [8.773, 9.804, 9.747], [5.725, 8.434, 6.335], [0.765, 5.085, 9.17], [8.851, 9.19, 4.229], [2.69, 12.384, 13.543], [13.42, 6.235, 12.184], [7.978, 9.165, 6.41], [3.989, 11.607, 6.862], [11.776, 11.578, 0.638], [14.418, 10.213, 12.025]]}}, "run_times": ["melt and quench on a learned NEP in LAMMPS, and an anneal on PET-MAD-S 1.6, 6 runs (100 atoms): 691 to 1,151 s each on 4 vCPUs (AMD EPYC, Intel Xeon).", "r²SCAN+rVV10 relaxation in VASP, 6 runs (100 atoms): 718 to 1,478 s each on 16 vCPUs (AMD EPYC, Intel Xeon).", "r²SCAN response to a field in VASP, with no result, 2 runs: 77 to 5,073 s each on 16 vCPUs (AMD EPYC).", "r²SCAN+rVV10 elastic constants in VASP, 6 runs (100 atoms): 667 to 1,544 s each on 16 vCPUs (AMD EPYC).", "HSE06 levels in VASP, 4 runs (100 atoms): 198 to 293 s each on 16 vCPUs (AMD EPYC).", "r²SCAN optical spectrum in VASP, 4 runs (100 atoms): 544 to 752 s each on 16 vCPUs (AMD EPYC).", "r²SCAN response to a field in VASP, 2 runs (100 atoms): 1,274 to 1,619 s each on 16 vCPUs (AMD EPYC, Intel Xeon).", "r²SCAN+rVV10 force constants in VASP, 2 runs (100 atoms): 526 to 732 s each on 16 vCPUs (AMD EPYC, Intel Xeon)."]}